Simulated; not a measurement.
{"formula": "C19H14N2O2", "space_group": "P-1", "property": "orbital make-up of the electronic states", "method": {"name": "r²SCAN+rVV10, with Löwdin's projections of the states", "program": "our DFT code", "known_error": "In our tests on 61 crystals, our DFT code and VASP agreed within 0.05 eV on a centre and 1 point on a share nine times in ten, but another choice of orbitals often changes a share by 10 to 60% of itself, and typically moves a centre by 0.1 eV, or by 0.3 for an early metal's d and 0.7 for a metal's p."}, "notes": ["Our DFT code projects the states on free atoms' orbitals, made orthogonal by Löwdin's method, and our own script averages over energy, so counts and shares are approximate.", "A shell's centre is the mean energy of the middle 80% of its filled states, over all its element's atoms, and its marks are the means around their 10% and 90% points. Its count includes its share of the bonds, so a formally empty shell has one too.", "What a shell has below the lowest energy that is counted, as in the 2s bands of N, O and F, is left out, so its count can be short.", "Energies are from the valence-band top, and states are counted down to −12 eV. A shell may have gaps between its marks, so its centre is a mean and needn't be a level. Weight in a distant band can pull a mark far out, and the centre too.", "The shares of the highest filled and the lowest empty state are means over any states that are degenerate with them. Those within 0.3 eV can differ, since a flatter band nearby can outweigh that state.", "The rest of the states lies in shells that aren't named, such as most elements' outer s, or in no orbital, as between the atoms.", "The remaining notes are on the crystal's structure and ground state.", "In a crystal of molecules, the gap in r²SCAN+rVV10 was typically 35 to 45% narrower than by G₀W₀ in our tests."], "values": {"filled_shells": {"C 2p": {"electrons_per_atom": 2.7, "centre_eV": -5.16, "lower_mark_eV": -9.8, "upper_mark_eV": -1.4}, "H 1s": {"electrons_per_atom": 0.7, "centre_eV": -5.89, "lower_mark_eV": -9.9, "upper_mark_eV": -3.1}, "O 2p": {"electrons_per_atom": 4.6, "centre_eV": -3.58, "lower_mark_eV": -6.9, "upper_mark_eV": -0.9}, "N 2p": {"electrons_per_atom": 3.3, "centre_eV": -4.38, "lower_mark_eV": -9.5, "upper_mark_eV": -1.0}}, "shares_within_0.3_eV_of_the_valence_band_top_percent": {"C 2p": 96, "N 2p": 3, "the rest": 1}, "shares_within_0.3_eV_of_the_conduction_band_bottom_percent": {"C 2p": 70, "O 2p": 21, "N 2p": 4, "the rest": 4}, "shares_of_the_highest_filled_state_percent": {"C 2p": 97, "N 2p": 2, "the rest": 1}, "shares_of_the_lowest_empty_state_percent": {"C 2p": 71, "O 2p": 21, "N 2p": 3, "the rest": 4}}, "structure": {"cell": {"a": 6.87, "b": 10.323, "c": 11.086, "alpha": 79.95, "beta": 74.73, "gamma": 76.17}, "sites": [["C", "2i", 0.002, 0.0708, 0.3264], ["C", "2i", 0.0534, 0.1813, 0.3645], ["C", "2i", 0.0899, 0.6331, 0.1934], ["C", "2i", 0.0801, 0.3969, 0.7264], ["C", "2i", 0.0843, 0.7113, 0.0703], ["C", "2i", 0.093, 0.743, 0.5452], ["C", "2i", 0.1101, 0.2617, 0.9702], ["C", "2i", 0.1508, 0.9943, 0.2377], ["C", "2i", 0.1967, 0.9581, 0.6213], ["C", "2i", 0.2504, 0.2121, 0.3111], ["C", "2i", 0.2817, 0.2921, 0.8918], ["C", "2i", 0.2881, 0.3527, 0.7574], ["C", "2i", 0.2851, 0.7745, 0.4947], ["C", "2i", 0.3373, 0.582, 0.7872], ["C", "2i", 0.3361, 0.8829, 0.5346], ["C", "2i", 0.3416, 0.026, 0.1882], ["C", "2i", 0.3918, 0.1359, 0.2245], ["C", "2i", 0.4371, 0.7009, 0.3991], ["C", "2i", 0.4363, 0.5625, 0.3733], ["H", "2i", 0.0518, 0.6612, 0.5146], ["H", "2i", 0.0801, 0.4504, 0.6329], ["H", "2i", 0.109, 0.2133, 0.0653], ["H", "2i", 0.1119, 0.9102, 0.2091], ["H", "2i", 0.1699, 0.6063, 0.8187], ["H", "2i", 0.2387, 0.6031, 0.2169], ["H", "2i", 0.237, 0.0406, 0.6521], ["H", "2i", 0.2869, 0.2963, 0.3412], ["H", "2i", 0.4049, 0.5674, 0.8687], ["H", "2i", 0.4272, 0.2711, 0.9204], ["H", "2i", 0.3882, 0.6655, 0.7217], ["H", "2i", 0.4552, 0.9665, 0.1204], ["H", "2i", 0.4893, 0.9024, 0.4955], ["H", "2i", 0.4575, 0.8404, 0.817], ["O", "2i", 0.2368, 0.7523, 0.0042], ["O", "2i", 0.3168, 0.4875, 0.4252], ["N", "2i", 0.3978, 0.463, 0.7235], ["N", "2i", 0.4097, 0.2518, 0.674]], "relaxed_in": "r²SCAN+rVV10", "starting_structure": "a measured one from the Crystallography Open Database"}, "ground_state": {"method": "r²SCAN+rVV10", "program": "our DFT code", "energy_above_hull_meV_per_atom": 234, "magnetic_order": "none"}, "run_times": {"this_property": ["Our DFT code, r²SCAN+rVV10 single point with density of states (74 atoms, 36 k-points, 324-point k-mesh for the density of states): 2.2 min on 16 vCPUs (AMD EPYC)."]}}